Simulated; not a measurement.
{"formula": "Sc4BiSe2", "space_group": "Cmcm", "property": "plasma frequency and Fermi velocity", "method": {"name": "r²SCAN", "program": "The DFT code and BoltzTraP2 26.3.1", "known_error": "In our tests on 28 metals, its plasma frequencies missed the measured ones by 13% in the median and were mostly too high, most of all in the magnets Fe and FeSn, at 1.7 and 2.6 times the measured."}, "notes": ["BoltzTraP2 interpolated the bands from 795 irreducible k-points. The sums over the Fermi surface are at 300 K, without spin–orbit coupling. The plasma frequency is Drude's, unscreened. All electrons are taken to have one mean free path λ, which isn't calculated. Correlations that make electrons heavier are left out."], "structure": {"cell": {"a": 3.942, "b": 12.678, "c": 12.73}, "sites": [["Sc", "4a", 0, 0, 0], ["Sc", "4c", 0, 0.4301, 0.25], ["Sc", "8f", 0, 0.2627, 0.6226], ["Bi", "4c", 0, 0.1044, 0.25], ["Se", "8f", 0, 0.3659, 0.0564]], "relaxed_in": "r²SCAN", "starting_structure": "a calculated one from the Alexandria database"}, "values": {"plasma_frequency_eV": 2.02, "rms_fermi_velocity_1e5_m_per_s": 2.54, "resistivity_times_mean_free_path_1e-16_ohm_m2": 32.8, "lowest_plasma_frequency_eV": 1.58, "highest_plasma_frequency_eV": 2.23, "resistivity_times_mean_free_path_along_best_axis_1e-16_ohm_m2": 26.7, "resistivity_times_mean_free_path_along_worst_axis_1e-16_ohm_m2": 58.6}, "ground_state": {"method": "r²SCAN", "program": "dft", "energy_above_hull_meV_per_atom": 51, "magnetic_order": "none"}, "notes_on_the_results": {"notes": ["The plasma frequency is 2.23 eV along b, 2.17 along a and 1.58 along c, with a root mean square of 2.02. On their own k-mesh, these sums have 0.55 states per eV and atom at the Fermi level.", "The resistivity times λ is 26.7 × 10⁻¹⁶ Ω m² along b, 27.0 along a and 58.6 along c, with a harmonic mean of 32.8."]}, "run_times": {"this_property": ["r²SCAN single point with band energies, 7 runs (14 atoms, 180 k-points): from 16 s (bands at 54 k-points) to 45 s (bands at 795 k-points) on 16 vCPUs (AMD EPYC), summing to 3.4 min.", "BoltzTraP2, band interpolation and Boltzmann transport, 4 runs (14 atoms): from 3 s (7 bands, 54 irreducible k-points) to 6 s (9 bands, 795 irreducible k-points) on 4 vCPUs (AMD EPYC), summing to 16 s.", "Together these used 55 vCPU-minutes."]}}